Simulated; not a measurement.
{"material": "A free film of monoclinic (P2₁/c) ZrO2 with (-101) faces, 8 layers of cations thick, at its crystal's own lattice, with 1 × (NH3 taken up) on each face of the cell", "series": ["A free film of monoclinic (P2₁/c) ZrO2 with (-101) faces, 8 layers of cations thick, at its crystal's own lattice, with both faces ended alike. What changes is the ending.", "A free film of a compound in the phase monoclinic (P2₁/c) with (-101) faces, 8 layers of cations thick, at its crystal's own lattice, with 1 × (NH3 taken up) on each face of the cell. What changes is the compound.", "A free film of ZrO2 with faces that come from the fluorite cube's {110}, 8 layers of cations thick, at its crystal's own lattice, with 1 × (NH3 taken up) on each face of the cell. What changes is the phase and its face.", "A free film of monoclinic (P2₁/c) ZrO2 with (-101) faces, 8 layers of cations thick, at its crystal's own lattice, with n × (NH3 taken up) on each face of the cell. What changes is the number n."], "method": "Plane-wave PAW DFT in VASP 6.6.1, with static nuclei and a 600 eV cutoff, on a neutral periodic film of Zr16O32H6N2 with 14 Å of vacuum and a dipole correction. It was cut from the crystal's r²SCAN+rVV10 structure (indexed on a cell of 5.130, 5.234 and 5.291 Å at 90.0°, 99.1° and 90.0°), with a face of 5.234 × 6.760 Å at 90.0°. Energies are on a 2×1 k-mesh that is shifted off Γ. Levels are on a 2×2 one with Γ, which can miss a band's edge, and so are HSE06's energies, as differences from r²SCAN+rVV10's. One-shot HSE06 is HSE06's energy and levels on r²SCAN+rVV10's orbitals, without self-consistency. There is no vibrational energy, substrate or electrode. The learned potential PET-MAD, with an electrostatic term of ours, relaxed 483 arrangements of a face on 1 cut of the crystal, with the inside held, and then 48 whole films. It also relaxed 6 starts made from the forms that like films take at another thickness or strain, in a smaller cell or in a like compound. With steps from PET-MAD, r²SCAN+rVV10 relaxed 6 structures, and this is the lowest that keeps the phase. The others ended +0.18, +0.37, +0.45, +0.55 and +0.56 eV from it. No larger cell was searched, and no other phase unless this film or a like one fell into it. Every atom was free, with no symmetry. The other functionals' values are single points on that structure and on its crystal's. By our own marks, a film keeps its phase if at most a twentieth of its middle layers' bonds break, as few are new, and as vectors they lie within 0.42 Å of the crystal's on average. A bond that moves by over 1.2 Å counts as broken.", "known_errors": ["r²SCAN+rVV10's adsorption energies of water, with no vibrations, against 10 heats measured on oxides' powders: 39% off on average (our mark is 25%), and 10 are too large in size; the changes between them are 59% off (mark 50%), and 26 of 33 go the right way. This missed our marks.", "r²SCAN+rVV10's adsorption energies of water and ammonia, with no vibrations, against 6 from thermal desorption off single faces of TiO2 and MgO: 24% off on average (our mark is 25%), and 5 are too large in size; the changes between them are 40% off (mark 50%), and 6 of 6 go the right way. This met our marks.", "r²SCAN+rVV10's surface energies with water, against 7 measured on powders: 62% off on average (our mark is 25%), and 0 are too large in size; the changes between them are 92% off (mark 50%), and 13 of 17 go the right way. This missed our marks.", "The crystals' ionisation energies in HSE06, one-shot or self-consistent, against 9 from photoemission on oxides and GaN: 7% off on average (our mark is 10%), and 3 are too large in size; the changes between them are 71% off (mark 50%), and 24 of 27 go the right way. This missed our marks.", "A search with twice the effort, from another seed, found a lower form, by over 0.02 J/m², in 3 of 34 films with an ending or moved ions that keep their phase. The largest gain was 0.09 J/m², or 8% of their mean surface energy.", "The records give the forms so found, but a film with no such start may have missed as much.", "With hydrogen on the faces, the levels depend on which of several nearly tied arrangements is lowest. In 33 of our first 94 watered films with several forms, those within 0.1 eV of each other differed by over 0.5 eV in the vacuum's step, and by up to 1.9 eV, or 30% of an ionisation energy.", "In PBEsol, Quantum ESPRESSO's energies for each area differ from VASP's by 1.1% on average, in 82 of our bare films.", "On average over the 319 of our bare ZrO2 films that had both, one-shot HSE06 differs from self-consistent HSE06 by 0.2% in the energy for each area, +0.05 eV (+0.6%) in the ionisation energy and +0.12 eV (+2.4%) in the gap."], "thickness_at_the_crystal's_density_nm": 1.59, "r²SCAN+rVV10_phase": "Of the 78 bonds that its middle has as cut, it has broken 0, and it has made 0 new. As vectors they lie 0.06 Å from the crystal's. The coordination there is 6.7. So it keeps its phase.", "energies": {"about": "The film's energy over that of its crystal and the gases, for the area of its two faces, so it's their mean. The cell takes up 2 NH3, as free molecules at 0 K.", "surface_energy_J_per_m2": {"r²SCAN+rVV10": 1.067, "r²SCAN": 0.932, "PBEsol": 0.834, "LDA": 0.869, "one-shot HSE06": 0.907, "spread_as_percent_of_the_main_value": 22}, "the_compound's_usual_phase": "monoclinic (P2₁/c)", "the_film's_energy_over_that_phase's_crystal_and_the_gases_meV_per_cation": {"r²SCAN+rVV10": 294.4, "r²SCAN": 257.1, "PBEsol": 230.1, "LDA": 239.9, "one-shot HSE06": 250.2}, "coverage": "2.83 × (NH3 taken up) per nm²", "energy_of_the_change_from_the_bare_film_eV": {"for": "each (NH3 taken up)", "r²SCAN+rVV10": -1.297, "r²SCAN": -1.179, "PBEsol": -1.121, "LDA": -1.431, "one-shot HSE06": -1.018, "methods_agree_on_the_sign": "yes"}}, "r²SCAN+rVV10_stress": {"about": "The film's stress beyond its crystal's, as the mean of its two faces. It's positive where a face would shrink, and x is along the cell's first axis.", "surface_stress_N_per_m": {"xx": -1.61, "yy": 4.1, "xy": 0.0}}, "levels_eV": {"the_top's_vacuum_over_the_bottom's": {"r²SCAN+rVV10": 0.01, "r²SCAN": 0.01, "PBEsol": 0.01, "LDA": 0.01}, "about_the_edges": "Against the vacuum beside each face. The film's own edges are its last filled and first empty levels, wherever in the film they lie. The crystal's edges are those of the bulk, placed by the mean potential at the middle layers' cations, so they leave out surface states and confinement.", "the_film's_own_edges": {"r²SCAN+rVV10": {"top": {"ionisation_energy": 5.58, "electron_affinity": 1.5}, "bottom": {"ionisation_energy": 5.57, "electron_affinity": 1.49}, "gap": 4.08}, "one-shot HSE06": {"top": {"ionisation_energy": 6.32, "electron_affinity": 1.08}, "bottom": {"ionisation_energy": 6.32, "electron_affinity": 1.08}, "gap": 5.24}}, "the_crystal's_edges": {"r²SCAN+rVV10": {"top": {"ionisation_energy": 5.62, "electron_affinity": 1.48}, "bottom": {"ionisation_energy": 5.62, "electron_affinity": 1.47}, "gap": 4.14}, "one-shot HSE06": {"top": {"ionisation_energy": 6.36, "electron_affinity": 1.04}, "bottom": {"ionisation_energy": 6.35, "electron_affinity": 1.04}, "gap": 5.31}}, "change_in_the_crystal's_ionisation_energy_from_the_bare_film_as_the_faces'_mean": {"r²SCAN+rVV10": -1.05, "one-shot HSE06": -1.06, "methods_agree_on_the_sign": "yes"}}, "r²SCAN+rVV10_structure": {"about": "Coordinations are Hoppe's effective ones, with their weighted bond lengths. An anion's charge is Bader's, with its hydrogens'. A face's anions are those down to 1.2 Å under its outer layer of cations.", "space_group_within_0.05_A": "P2_1", "its_cut_leaves_two_like_faces": true, "the_crystal": {"coordination": 6.7, "bond_A": 2.143, "bader_charge_e": 2.67, "anions": ["4 O on 3 cations at 2.10 Å, -1.31 e", "4 O on 4 cations at 2.21 Å, -1.36 e"]}, "layers_of_cations_from_the_top": {"coordination": [5.7, 6.8, 6.7, 6.8, 6.8, 6.7, 6.8, 5.7], "bond_A": [2.125, 2.142, 2.146, 2.144, 2.144, 2.146, 2.142, 2.125], "bader_charge_e": [2.61, 2.67, 2.67, 2.67, 2.67, 2.67, 2.67, 2.61]}, "spacings_between_them_A": [1.85, 1.968, 2.0, 1.963, 2.0, 1.967, 1.853], "their_changes_from_the_crystal's_percent": [-6.6, -0.7, 0.9, -1.0, 0.9, -0.7, -6.5], "each_face's_anions_and_any_foreign_ones_inside": {"top": ["1 NH3 on 1 cation at 2.40 Å, +0.05 e", "1 O on 2 cations at 2.06 Å, -1.30 e", "4 O on 3 cations at 2.12 Å, -1.32 e"], "bottom": ["1 NH3 on 1 cation at 2.40 Å, +0.05 e", "1 O on 2 cations at 2.06 Å, -1.30 e", "4 O on 3 cations at 2.12 Å, -1.32 e"]}, "cell_A": [[5.234, 0.0, 0.0], [0.0, 6.76, 0.0], [0.0, 0.0, 32.0]], "fractional_positions": {"H": "0.3045 0.6967 0.7811; 0.4865 0.5319 0.7563; 0.5322 0.7662 0.7495; 0.0315 0.7554 0.2505; 0.9857 0.9898 0.2439; 0.8040 0.8253 0.2189", "N": "0.3904 0.6627 0.7535; 0.8897 0.8589 0.2465", "O": "0.9101 0.8403 0.7484; 0.7678 0.3920 0.7206; 0.2357 0.3220 0.7116; 0.6396 0.0615 0.6843; 0.1397 0.9113 0.6797; 0.7373 0.6505 0.6603; 0.2566 0.5827 0.6512; 0.8488 0.3225 0.6246; 0.3528 0.1676 0.6231; 0.7579 0.9057 0.5967; 0.2381 0.8363 0.5877; 0.1475 0.4234 0.5625; 0.6490 0.5806 0.5616; 0.7396 0.1657 0.5352; 0.2571 0.0973 0.5267; 0.3468 0.6805 0.5008; 0.8469 0.8396 0.4995; 0.7571 0.4228 0.4735; 0.2396 0.3544 0.4651; 0.1489 0.9394 0.4387; 0.6477 0.0967 0.4378; 0.7380 0.6840 0.4126; 0.2580 0.6145 0.4036; 0.8524 0.3530 0.3772; 0.3482 0.1977 0.3758; 0.7564 0.9378 0.3491; 0.2373 0.8699 0.3400; 0.6408 0.6094 0.3203; 0.1400 0.4589 0.3160; 0.7355 0.1988 0.2887; 0.2676 0.1287 0.2796; 0.4092 0.6806 0.2519", "Zr": "0.9574 0.0986 0.7171; 0.0310 0.6147 0.7082; 0.5287 0.3579 0.6661; 0.4588 0.8715 0.6435; 0.9557 0.6109 0.6014; 0.0395 0.1333 0.5852; 0.5390 0.8735 0.5388; 0.4579 0.3880 0.5228; 0.9579 0.1320 0.4775; 0.0390 0.6467 0.4615; 0.5394 0.3868 0.4151; 0.4557 0.9092 0.3989; 0.9587 0.6492 0.3568; 0.0286 0.1627 0.3342; 0.5308 0.9061 0.2921; 0.4572 0.4222 0.2831"}}, "run_times": ["a crystal's r²SCAN+rVV10 relaxation in VASP, with steps from PET-MAD (12 atoms): 274 s on 16 vCPUs (AMD EPYC).", "a search of the faces with the learned potential PET-MAD, 5 runs (48 to 56 atoms): 136 to 309 s each on 16 vCPUs (AMD EPYC, Intel Xeon).", "a film's r²SCAN+rVV10 relaxation in VASP, with steps from PET-MAD, 7 runs (48 to 56 atoms): 504 to 1,374 s each on 16 vCPUs (AMD EPYC, Intel Xeon).", "relaxations with the learned potential PET-MAD, 3 runs (48 to 56 atoms): 42 to 53 s each on 8 vCPUs (AMD EPYC, Intel Xeon).", "a film's single points in VASP, in r²SCAN+rVV10, r²SCAN, PBEsol and the LDA, with Bader's charges by critic2, 2 runs (48 to 56 atoms): 662 to 1,228 s each on 16 vCPUs (AMD EPYC, Intel Xeon).", "a film's one-shot HSE06 single point in VASP, after one in r²SCAN+rVV10, 2 runs (48 to 56 atoms): 809 to 820 s each on 16 vCPUs (AMD EPYC).", "a crystal's single points in VASP, in r²SCAN+rVV10, r²SCAN, PBEsol and the LDA, with Bader's charges by critic2 (12 atoms): 153 s on 8 vCPUs (AMD EPYC).", "a crystal's one-shot HSE06 single point in VASP, after one in r²SCAN+rVV10, 2 runs (12 atoms): 177 to 197 s each on 8 vCPUs (AMD EPYC).", "a crystal's single points in VASP, in r²SCAN+rVV10, r²SCAN, PBEsol and the LDA, with Bader's charges by critic2 (12 atoms): 179 s on 16 vCPUs (AMD EPYC).", "a film's HSE06 single point in VASP, after one in r²SCAN+rVV10 (48 atoms): 4,230 s on 32 vCPUs (Intel Xeon).", "a crystal's HSE06 single point in VASP, after one in r²SCAN+rVV10 (12 atoms): 1,122 s on 16 vCPUs (AMD EPYC).", "a molecule's r²SCAN+rVV10 relaxation in VASP, and its single points in the other functionals (4 atoms): 344 s on 16 vCPUs (Intel Xeon)."]}